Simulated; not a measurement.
{"formula": "CaBi6O4(AsO4)4", "space_group": "P-1", "property": "refractive index and optical absorption", "method": {"name": "r²SCAN by independent particles, moved to HSE06's gap, without excitons, local fields, phonons or spin–orbit coupling", "program": "dft", "known_error": "In our tests on 54 crystals with direct gaps over 1.2 eV, it missed the refractive index measured below the gap by 3% on average, while Abbe numbers were about a quarter too high, and absorption near the edge was often only half the measured."}, "notes": ["If p, d or f levels of Bi form a band edge, spin–orbit coupling mixes them, which can brighten a weak or forbidden transition, though not one that parity forbids.", "The onsets share the error of HSE06's gap. In our tests on 56 compounds of Tl, Pb or Bi, HSE06 without spin–orbit coupling missed the measured gap by 0.5 eV on average, and was usually too wide.", "Coordinates of k are in the reciprocal axes of the conventional cell.", "The remaining notes are on the crystal's structure and ground state.", "With spin–orbit coupling a gap in r²SCAN is usually too narrow, so it needn't be nearer the real one than the gap without."], "caution": "Some of these results are doubtful; see the notes after them.", "structure": {"cell": {"a": 7.041, "b": 7.802, "c": 9.405, "alpha": 106.42, "beta": 94.59, "gamma": 112.38}, "sites": [["Ca", "1a", 0, 0, 0], ["Bi", "2i", 0.1939, 0.7103, 0.6722], ["Bi", "2i", 0.3428, 0.131, 0.5168], ["Bi", "2i", 0.4308, 0.7921, 0.0769], ["As", "2i", 0.0522, 0.2696, 0.763], ["As", "2i", 0.34, 0.3892, 0.2536], ["O", "2i", 0.0659, 0.8077, 0.4224], ["O", "2i", 0.1058, 0.2267, 0.2669], ["O", "2i", 0.1141, 0.831, 0.1335], ["O", "2i", 0.1565, 0.5185, 0.8346], ["O", "2i", 0.2396, 0.1817, 0.7572], ["O", "2i", 0.3295, 0.9084, 0.8966], ["O", "2i", 0.3401, 0.2985, 0.0675], ["O", "2i", 0.3524, 0.6192, 0.3065], ["O", "2i", 0.4504, 0.9711, 0.6335], ["O", "2i", 0.4601, 0.6123, 0.6351]], "relaxed_in": "r²SCAN", "starting_structure": "a guess, made by putting other elements into another crystal's structure, and relaxing or resizing it with learned potentials"}, "values": {"refractive_index_at_long_wavelengths": 2.07, "electronic_permittivity": 4.27, "refractive_index_at_589_nm": 2.12, "refractive_index_at_589_nm_by_polarisation": {"at 25° from b": 2.09, "at 57° from a": 2.13, "at 28° from c": 2.14}, "birefringence_at_long_wavelengths": 0.039, "birefringence_at_589_nm": 0.045, "abbe_number": 28, "onset_of_direct_absorption_at_1_per_μm_eV": 4.85, "onset_above_band_gap_eV": 0.1, "onset_of_direct_absorption_at_10_per_μm_eV": 5.07, "direct_absorption_at_589_nm_per_μm": 0, "efficiency_of_an_ideal_solar_cell_0.5_μm_thick_by_direct_absorption_percent": 0.0}, "ground_state": {"method": "r²SCAN", "program": "dft", "energy_above_hull_meV_per_atom": 0, "magnetic_order": "none"}, "notes_on_the_results": {"notes": ["Every transition is moved up by 0.81 eV, which makes the least direct gap 4.82 eV, as in HSE06. The band gap in HSE06 is 4.75 eV, and without phonons nothing is absorbed between the two.", "The transition across r²SCAN's least direct gap, at a point near k = (0.36, 0.15, −0.16), is weak: its Kane energy 2|p|²/m is 0.14 eV, as a mean over polarisations. The first transition at that point whose mean Kane energy is 1 eV or more lies 0.55 eV higher.", "The polarisations' onsets lie close together: their spread, from where one reaches 1 per μm to where all do, is 0.08 eV.", "Up to 12 eV, the mean ε₂, smoothed by 0.1 eV, has a peak of 6.6 at 7.1 eV.", "Spin–orbit coupling, which is left out, narrows the least direct gap by 0.50 eV, and may move the onsets by as much.", "The remaining notes are on the crystal's structure and ground state.", "The ground state's band edges weren't searched for again with spin–orbit coupling, so its gap with that may be too wide.", "Without spin–orbit coupling, a wide gap in r²SCAN of an oxide of Bi is typically within about 10% of the measured edge of absorption."]}, "run_times": {"this_property": ["HSE06 single point with band energies (31 atoms, 18 k-points, bands at 12 k-points): 46 s on 16 vCPUs (AMD EPYC).", "r²SCAN single point with independent-particle optics (31 atoms, 48 k-points, 240 bands, k·p interpolation between the k-points): 56 s on 16 vCPUs (AMD EPYC).", "r²SCAN single point with independent-particle optics (31 atoms, 48 k-points, 1 k-point for the optics, 59 empty bands): 29 s on 16 vCPUs (AMD EPYC).", "Together these used 35 vCPU-minutes."]}}